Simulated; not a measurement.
{"formula": "Zr2FeSb", "space_group": "P2_1/m", "property": "magnetic ordering temperature, exchange couplings and magnons", "method": {"name": "r²SCAN linear response, with a classical Monte Carlo", "program": "The DFT code and UppASD 6.0.2"}, "notes": ["The spins are turned slightly, with all the electrons free to relax, and the energy is mapped on E = −Σ J e·e over pairs of unit vectors, so a positive J favours parallel spins.", "The model leaves out anisotropy, which can hold a collinear order against a small gain.", "The Curie–Weiss temperature is much rougher than an ordering temperature, and can have the wrong sign where couplings compete.", "A coupling's neighbours are the number of such pairs that an atom of its first site has, on average.", "An element's sites are numbered as they come in the structure.", "The values leave out spin–orbit coupling.", "The remaining notes are on the crystal's structure and ground state.", "r²SCAN puts the magnetic metals Cr, Fe and Co too low in energy beside many of their compounds, so one that has been made can seem unstable, most of all where that element is among its competing phases.", "r²SCAN can give a metal moments that are too large, or that the real one lacks, and can choose the wrong order."], "caution": "Some of these results are doubtful; see the notes after them.", "values": {"neel_temperature_K": null, "mean_field_temperature_K": null, "curie_weiss_temperature_K": -66, "model_keeps_the_order": false, "magnon_bandwidth_meV": null, "mean_spins_with_what_they_induce_μB": {"Fe": 1.33}, "chief_couplings": [{"pair": "Fe–Fe", "distance_Å": 3.86, "neighbours": 2, "spins": "parallel", "J_meV": 13.2}, {"pair": "Fe–Fe", "distance_Å": 4.4, "neighbours": 2, "spins": "opposed", "J_meV": -18.8}, {"pair": "Fe–Fe", "distance_Å": 4.7, "neighbours": 2, "spins": "opposed", "J_meV": -7.2}, {"pair": "Fe–Fe", "distance_Å": 4.9, "neighbours": 2, "spins": "parallel", "J_meV": -4.0}, {"pair": "Fe–Fe", "distance_Å": 5.71, "neighbours": 2, "spins": "opposed", "J_meV": 3.2}, {"pair": "Fe–Fe", "distance_Å": 7.2, "neighbours": 2, "spins": "opposed", "J_meV": 6.8}]}, "structure": {"cell": {"a": 5.711, "b": 3.861, "c": 7.844, "beta": 109.74}, "sites": [["Zr", "2e", 0.179, 0.25, 0.4066], ["Zr", "2e", 0.7539, 0.25, 0.9437], ["Fe", "2e", 0.1167, 0.25, 0.79], ["Sb", "2e", 0.6201, 0.25, 0.2871]], "relaxed_in": "r²SCAN", "starting_structure": "a calculated one from the Alexandria database"}, "ground_state": {"method": "r²SCAN", "program": "dft", "energy_above_hull_meV_per_atom": 139, "magnetic_order": "antiferromagnetic"}, "notes_on_the_results": {"notes": ["In this calculation it is a metal. The moment on Zr1 (0.28 μB) counts as induced, and not as a spin. Induced moments are by Hirshfeld's partitioning.", "All of one atom's couplings add up to: Fe +64.5 meV. In such a sum each counts as positive where it favours this order. The model fades them out between 12 and 24 Å, and each sum is of the faded ones, though the chief couplings are given whole. In the model, parallel spins lie 41 meV per spin above this order, with the structure held.", "Cooled in UppASD, the model ends in a spiral or canted state, 6.2 meV per spin below this order. That gain is 16.1% of the cooled state's energy. In that state the Fe–Fe pairs at 4.70 Å that are opposed in this order have a mean cosine of +0.66, and the Fe–Fe pairs at 7.20 Å that are opposed in this order have a mean cosine of +0.66.", "In a classical Monte Carlo (UppASD) the cooled state orders at 164 K, against 297 K in mean field. Since that state isn't the collinear order that was calculated, neither of its temperatures is given as a value. Couplings from small turns may not hold so far from the calculated order, so they suggest only that turning some spins would lower it.", "The response is on a k-mesh of 320 points, with a smearing of 0.1 eV.", "A metal's distant couplings converge slowly. In our test on 142 metals of up to 16 atoms, by the force theorem, a k-mesh 1.5 times as fine, with the couplings faded out by 36 Å, changed the mean-field temperature by a median 1%. It changed those stiffnesses and magnon speeds that we would give as values by a median 3%, and one in ten by over 14%, and it reversed the order's stability against small turns in 9 of the metals."]}, "run_times": {"this_property": ["r²SCAN single point (16 atoms, 48 k-points, spin-polarised, light settings): 28 s on 4 vCPUs (Intel Xeon).", "r²SCAN single point with exchange couplings (16 atoms, 320 k-points, spin-polarised): 29 min on 16 vCPUs (Intel Xeon).", "UppASD, classical Heisenberg Monte Carlo temperature scan with the model's ground state (4 spins and 1,420 couplings per cell, supercells of some thousands of spins): 9.9 min on 2 vCPUs (AMD EPYC).", "Together these used 8.1 vCPU-hours."]}}